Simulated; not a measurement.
{"material": "amorphous Si₆₆Zn₃₄ oxide", "nominal_atomic_percent": {"O": 62.41, "Si": 24.81, "Zn": 12.78}, "how_its_cells_were_made": "The learned potential PET-MAD-S 1.6 cooled 6 melts of about 101 atoms (starting temperature 3700 to 4300 K) at 81 to 95 K/ps, with its pressure corrected to DFT's, to 45% of their starting temperature, and then to 300 K in a few ps. VASP, in r²SCAN+rVV10 without spin, then relaxed each glass's atoms and volume at 0 K. Springs kept the hot anions from pairing. So fast a quench leaves more disorder than a real glass has, and the composition may really crystallise or unmix.", "cell": "Number 6 of 6. One cell's values scatter about the glass's.", "atoms_in_the_cell": {"O": 62, "Si": 25, "Zn": 12}, "structure": {"method": "A learned potential's quench, last relaxed in r²SCAN+rVV10 by our DFT code.", "cubic_cell_side_angstrom": 10.908, "positions_angstrom": {"O": [[7.66, 5.88, 2.47], [1.11, 8.11, 3.39], [8.5, 8.37, 7.11], [1.85, 2.8, 1.7], [8.88, 3.72, 8.19], [0.81, 5.26, 4.24], [5.61, 6.23, 4.5], [8.15, 1.54, 9.29], [8.13, 8.7, 4.61], [10.79, 0.05, 5.65], [10.09, 6.77, 3.07], [6.21, 7.74, 8.19], [6.57, 3.82, 9.47], [3.65, 2.54, 10.11], [3.84, 3.62, 7.78], [3.74, 0.27, 0.46], [10.63, 8.22, 0.11], [3.79, 7.91, 3.84], [7.97, 0.48, 4.86], [4.37, 5.09, 9.94], [9.39, 6.05, 0.67], [8.01, 6.19, 5.55], [1.67, 6.78, 8.07], [4.44, 2.48, 3.21], [0.28, 4.55, 7.3], [9.72, 3.2, 5.56], [3.61, 5.46, 2.74], [5.45, 7.25, 2.08], [10.52, 10.3, 8.23], [10.32, 7.43, 5.49], [9.7, 4.14, 2.39], [2.68, 10.22, 4.04], [5.84, 9.7, 5.38], [10.3, 1.96, 0.96], [5.44, 3.88, 1.06], [5.96, 1.01, 10.38], [9.43, 9.89, 2.46], [10.76, 1.95, 7.61], [0.15, 1.52, 3.34], [1.84, 7.17, 5.47], [4.01, 4.09, 5.27], [1.89, 0.4, 7.19], [2.14, 2.43, 4.8], [2.01, 9.7, 10.09], [1.21, 0.17, 1.29], [3.88, 6.15, 6.9], [6.81, 10.12, 2.89], [7.99, 2.24, 2.45], [4.39, 1.48, 5.64], [8.52, 3.52, 0.07], [6.61, 6.08, 0.04], [10.59, 6.0, 9.4], [6.08, 4.81, 6.65], [2.76, 9.04, 1.66], [8.54, 7.64, 9.56], [7.99, 10.74, 0.47], [7.71, 8.25, 1.24], [7.37, 9.96, 8.96], [6.98, 3.92, 4.37], [4.12, 0.43, 8.66], [1.87, 4.46, 9.36], [3.37, 8.63, 7.07]], "Si": [[5.81, 4.7, 10.64], [7.18, 10.01, 4.49], [0.54, 6.8, 4.46], [3.4, 3.96, 9.36], [2.45, 10.25, 0.64], [9.26, 5.69, 2.23], [7.95, 9.77, 1.76], [9.76, 6.99, 10.36], [3.75, 2.63, 4.64], [9.09, 2.9, 1.46], [7.36, 0.3, 9.97], [4.38, 1.07, 10.12], [10.09, 3.35, 7.14], [6.85, 6.88, 1.43], [4.57, 6.58, 3.27], [2.62, 7.19, 6.83], [6.72, 5.28, 5.2], [7.63, 8.41, 8.47], [0.76, 1.67, 1.79], [2.59, 8.78, 3.25], [8.75, 7.64, 5.69], [0.23, 0.43, 7.2], [8.05, 3.15, 9.46], [4.48, 4.7, 6.66], [0.87, 5.44, 8.51]], "Zn": [[4.3, 10.64, 4.89], [6.24, 3.17, 2.65], [3.4, 1.63, 7.3], [8.22, 2.44, 4.56], [2.78, 9.94, 8.35], [0.08, 9.57, 9.79], [9.74, 0.13, 4.01], [1.46, 0.64, 4.68], [5.29, 8.41, 6.77], [3.46, 3.76, 1.94], [10.58, 8.39, 2.06], [0.46, 3.47, 4.29]]}}, "density": {"method": "The volume that VASP's r²SCAN+rVV10 gave after the learned potential's quench.", "known_error": "It was 4% from the measured density (root mean square) in 45 oxide glasses and dense films.", "g_per_cm3": 3.17}, "thermal_conductivity": {"method": "Calculated by the harmonic theory of Allen and Feldman, in r²SCAN+rVV10 without spin, by our plane-wave PAW DFT code. That relaxed the cell's atoms again at its volume, to 0.003 eV/Å, and found its force constants by perturbation theory, at 500 eV and Γ. They were interpolated to 4×4×4 wavevectors, with the long-ranged forces of the Born charges. A mode's diffusivity sums its couplings to the others by the heat flux, and we gave that sum's delta function a Gaussian's standard deviation of 1.4 meV, which is four spacings of the lower half of the modes. The modes have Bose–Einstein statistics, and the structure is frozen at every temperature. Anharmonicity, the long free paths of sound waves, any electrons' heat and a film's interfaces are left out.", "known_error": "It usually reads low, and it failed its check on films. For about 55 bulk oxide glasses at room temperature, it gave a median 0.8 of the measured value, and 0.65 to 1.1 for eight in ten. About a quarter of those were measured as diffusivities, which we multiplied by our own heat capacities. For 19 oxide and nitride films the median was 0.8 too, but that range was 0.5 to 1.6, and it predicted the changes between one laboratory's films no better than assuming none. In–Zn and In–Ga–Zn oxides read 0.45 to 0.75, and no oxide of Hf or Zr could be checked. Other temperatures are nearly unchecked, and the cold values can be much lower still, as Si₃N₄'s was at 100 K.", "at_300_k_w_per_m_k": 0.808, "along_x_y_and_z_at_300_k_w_per_m_k": [0.844, 0.794, 0.786], "by_temperature_w_per_m_k": {"100 K": 0.424, "150 K": 0.575, "200 K": 0.678, "250 K": 0.752, "300 K": 0.808, "400 K": 0.885, "500 K": 0.934, "600 K": 0.966}}, "dielectric_response": {"method": "Perturbation theory in r²SCAN+rVV10 by our DFT code, on a shifted 2×2×2 mesh, with the ions' part from the harmonic modes at Γ. One soft mode can dominate that part in a cell.", "known_error": "These weren't themselves checked against measurements. In 356 oxide cells both constants were a median 2% above those of a method in VASP, whose static constant erred by about 25% against measured oxides. That one was 1.6 to 1.8 times too high for five of nine films with much La or Zr, and only 0.4 to 0.6 of the four highest measured constants, those of Nb₂O₅, SrTa₂O₆, LaLuO₃ and a bismuth borate.", "electronic_dielectric_constant": 2.58, "static_dielectric_constant": 6.13, "mean_born_charges_e": {"O": -1.71, "Si": 3.29, "Zn": 2.01}}, "run_times": ["r²SCAN+rVV10 relaxation, perturbation theory with a field and Allen–Feldman sums in our DFT code (99 atoms): 389 s on 16 vCPUs (AMD EPYC)."]}